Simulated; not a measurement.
{"formula": "MgZrCoPt", "space_group": "F-43m", "property": "magnetocrystalline anisotropy and orbital moments", "method": {"name": "r²SCAN with spin–orbit coupling, in the projected form, by second variation, summed by tetrahedra", "program": "dft", "known_error": "On 20 ferromagnetic metals in our tests, given their measured structures and orders, it had the measured easy direction for 16 and the anisotropy constant within a factor of two for 10, but another order can reverse its sign. r²SCAN has no unique form for spins that can tilt. On 60 random magnets with small cells, in the DFT code but with smearing, older PAW data and coarser k-meshes, the spin–orbit part in its multicollinear form, which we trust less, differed from the projected form's by a median of 21%, and had the other sign for 6. In the projected form, second variation came within 10% of self-consistent runs for 56 of the 58 of those that had both."}, "notes": ["With so heavy an element, second variation can be a third off a self-consistent result.", "The anisotropy is for 0 K, and includes the dipolar energy. We haven't tested the orbital moments against measurements.", "The remaining notes are on the crystal's structure and ground state.", "r²SCAN puts the magnetic metals Cr, Fe and Co too low in energy beside many of their compounds, so one that has been made can seem unstable, most of all where that element is among its competing phases.", "r²SCAN can give a metal moments that are too large, or that the real one lacks, and can choose the wrong order."], "structure": {"cell": {"a": 6.392}, "sites": [["Mg", "4a", 0, 0, 0], ["Zr", "4b", 0.5, 0.5, 0.5], ["Co", "4c", 0.25, 0.25, 0.25], ["Pt", "4d", 0.75, 0.75, 0.75]], "relaxed_in": "r²SCAN", "starting_structure": "a calculated one from the Alexandria database"}, "values": {"anisotropy_constant_MJ_per_m3": -2.54, "anisotropy_energy_meV_per_magnetic_atom": -1.0, "easy_plane_at_right_angles_to": "c", "direction_is_clear_of_the_k_point_error": true, "orbital_moments_μB": {"spins along c": {"Co": 0.045, "Pt": 0.031}, "spins along a": {"Co": 0.05, "Pt": 0.01}}}, "ground_state": {"method": "r²SCAN", "program": "dft", "energy_above_hull_meV_per_atom": 26, "magnetic_order": "antiferromagnetic"}, "notes_on_the_results": {"notes": ["In the calculated order, spins are opposed in 2/3 of the Co–Co pairs at 4.52 Å and in none at 6.39 Å. The real crystal's pattern can be another.", "Spin–orbit coupling is added to the collinear state by second variation. In r²SCAN the spin moments within atomic spheres are Co ±1.62, Pt ±0.07 μB.", "The spins lie in the plane at right angles to c. Along c they cost 1.03 meV per magnetic atom more, so K = −2.54 MJ/m³, to within about 0.11 from the k-points and how they are summed. The order has less symmetry than the crystal, and this is for the domain whose spins are reversed by the shortest step along [011] and kept by that along [110].", "In meV per magnetic atom, the energy along a less that along c is made of −1.09 from spin–orbit coupling in second variation with smearing, +0.06 from removing the smearing and −0.01 from the dipolar fields between the atoms (without a sample's shape). Half the change in each element's spin–orbit energy is Mg +0.00, Zr −0.19, Co −0.12, Pt −0.60. That splits what two elements cause together equally between them, and would add up to the first part if second order were exact.", "Orbital moments are means over a site's atoms, projected on orthogonalised (Löwdin) atomic orbitals, in second variation, and positive where parallel to the atom's spin.", "The dipolar part is summed over the spin density of the run without spin–orbit coupling. It leaves out each atom's field on itself, taking an atom to be all the points that lie nearest to it.", "In its projected form, r²SCAN sees the spin density only along the direction that is being tested, so a tilt of the spins away from that direction has no exchange field.", "The finest k-mesh has 6,912 points. The directions' energies are summed on it by tetrahedra, which have no smearing but converge more slowly with the k-mesh. The density, the spin and orbital moments and the elements' shares have a Gaussian smearing of 0.1 eV. The PAW data and the cutoff, of 627 eV, are the defaults of the DFT code."]}, "run_times": {"this_property": ["r²SCAN single point (8 atoms, 256 k-points, spin-polarised): 31 s on 4 vCPUs (Intel Xeon).", "NumPy and SciPy, dipolar sum over the spin density: 6 s on 4 vCPUs (Intel Xeon).", "r²SCAN single point with force-theorem magnetic anisotropy, continued from the converged state, 2 runs (8 atoms, 256 k-points, spin-polarised): 3.9 min (2,048-point k-mesh for the non-self-consistent bands) and 8.1 min (6,912-point k-mesh for the non-self-consistent bands) on 4 vCPUs (Intel Xeon).", "Together these used 50 vCPU-minutes."]}}